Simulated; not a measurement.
{"formula": "Mn2SnO4", "space_group": "Pbam", "property": "Mössbauer parameters", "of": {"nucleus": "119Sn"}, "method": {"name": "r²SCAN", "program": "dft", "known_error": "In our tests its isomer shifts missed 27 measured ones by 0.12 mm/s on average, and its splittings were typically a quarter off, and too large for tin(II)."}, "notes": ["The parameters are for atoms at rest. Velocities are for the γ ray of 23.87 keV. They are calculated without the U, on the structure and in the magnetic order that r²SCAN+U gave. The splitting has the sign of eQVzz, for the excited level's tabulated quadrupole moment Q of −132 mb (Stone, IAEA, INDC(NDS)-0833, 2021).", "The hyperfine field rests on the calculated magnetic order, leaves out its orbital and dipolar parts, and isn't given as a value. At Sb in Pd₂MnSb it was 15% too large (Phys. Rev. C 13, OSTI 7362589).", "The isomer shift is against CaSnO₃ or SnO₂, from the density at the nucleus by a straight line that is fitted to the measured shifts of 27 sites. How well it ranks similar crystals hasn't been tested.", "Spin–orbit coupling is left out, which can move the gradients at and beside Sn. In our tests it moved some heavy elements' by next to nothing, and Bi's in Bi₂Se₃ by over half.", "The gradients are those of the magnetic state, whose order, uneven filling of the orbitals or slight distortion can give a site a gradient or an asymmetry that the structure's symmetry forbids.", "The remaining notes are on the crystal's structure and ground state.", "In our tests on oxides of divalent Mn or Ni, the gap in r²SCAN with a U was mostly too narrow, by up to 1.8 eV.", "r²SCAN+U can choose the wrong magnetic order, or give one to a crystal that really has none."], "caution": "The crystal's structure or ground state is in some doubt; see the notes after the results.", "structure": {"cell": {"a": 5.352, "b": 9.669, "c": 3.121}, "sites": [["Mn", "4g", 0.0553, 0.3209, 0], ["Sn", "2b", 0, 0, 0.5], ["O", "4g", 0.2452, 0.0431, 0], ["O", "4h", 0.1485, 0.8039, 0.5]], "relaxed_in": "r²SCAN+U (U = 1.7 eV on Mn)", "starting_structure": "a calculated one from the Alexandria database"}, "values": {"sites": {"Sn": {"isomer_shift_mm_per_s": 0.24, "quadrupole_splitting_mm_per_s": -0.65, "Vzz_1e21_V_per_m2": 7.36, "asymmetry": 0.66, "Vzz_axis": "at 83° to its shortest bond (to O)", "contact_hyperfine_field_T": null}}}, "ground_state": {"method": "r²SCAN+U", "program": "dft", "energy_above_hull_meV_per_atom": 8, "magnetic_order": "antiferromagnetic"}, "notes_on_the_results": {"notes": ["At Sn the calculation gives a contact hyperfine field of zero.", "By Löwdin's projections, Sn's valence shell holds 0.85 s and 1.55 p electrons, of which the p orbital along the axis of Vzz holds 0.51 electrons, and the two across it 0.52 each on average. These counts move charge from anions to cations, so they compare only between sites with like neighbours, and to about 0.03 electron. In our tests an imbalance of under 0.2 electron followed the gradient poorly. In a few test crystals an s electron was worth about +3.6 mm/s of shift, and a p electron −0.4.", "The remaining notes are on the crystal's structure and ground state.", "The crystal lies 8 meV per atom above another structure of this formula, one from the Materials Project in space group Imma.", "In rougher runs, whose k-points may differ, another magnetic order lies only 1.7 meV per Mn above the one that is given, and has a gap in r²SCAN+U that is about 0.8 eV wider."]}, "run_times": {"this_property": ["r²SCAN single point (28 atoms, 36 k-points, spin-polarised): 11 s on 4 vCPUs (AMD EPYC).", "r²SCAN single point (28 atoms, 120 k-points, spin-polarised): 17 s on 16 vCPUs (Intel Xeon).", "r²SCAN single point with electric field gradients (28 atoms, 120 k-points, spin-polarised): 25 s on 16 vCPUs (Intel Xeon).", "r²SCAN single point (28 atoms, 120 k-points, spin-polarised): 29 s on 16 vCPUs (Intel Xeon).", "Together these used 20 vCPU-minutes."]}}